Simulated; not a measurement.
{"formula": "MoCr8", "space_group": "I4/mmm", "property": "electric field gradients and quadrupole couplings", "method": {"name": "r²SCAN", "program": "dft", "known_error": "In our tests on 74 crystals, none a known magnet or with a U, 83 quadrupole couplings lay typically 10% from the measured ones, but small ones can be far off, and in four salts with nearly degenerate d orbitals Fe's Mössbauer splittings were mostly 1.6 to 3 times too large."}, "notes": ["The gradients are for atoms at rest. Vzz is the tensor's principal value of largest size. A coupling is the size of eQVzz/h, for the isotope's tabulated quadrupole moment Q (Stone, IAEA, INDC(NDS)-0833, 2021). A site's number counts its element's sites in the structure's order.", "The gradients are those of the magnetic state, whose order, uneven filling of the orbitals or slight distortion can give a site a gradient or an asymmetry that the structure's symmetry forbids. Where it makes a site's atoms differ, the largest is given. An NQR line leaves out the hyperfine field of that order, which would split it.", "The remaining notes are on the crystal's structure and ground state.", "r²SCAN puts the magnetic metals Cr, Fe and Co too low in energy beside many of their compounds, so one that has been made can seem unstable, most of all where that element is among its competing phases.", "r²SCAN can give a metal moments that are too large, or that the real one lacks, and can choose the wrong order.", "r²SCAN's large moments on Cr made several metals' volumes over 5% too large in our tests."], "caution": "Some of these results are doubtful; see the notes after them.", "structure": {"cell": {"a": 8.939, "c": 2.983}, "sites": [["Mo", "2a", 0, 0, 0], ["Cr", "8h", 0.3325, 0.3325, 0], ["Cr", "8i", 0.3354, 0, 0]], "relaxed_in": "r²SCAN", "starting_structure": "a calculated one from the Alexandria database"}, "values": {"sites": {"Mo": {"Vzz_1e21_V_per_m2": -3.44, "asymmetry": 0.0, "isotope": "95Mo", "quadrupole_coupling_size_MHz": 1.83, "highest_NQR_line_MHz": 0.548}, "Cr1": {"Vzz_1e21_V_per_m2": 0.32, "asymmetry": 0.08, "Vzz_axis": "at right angles to c", "isotope": "53Cr", "quadrupole_coupling_size_MHz": 1.15, "highest_NQR_line_MHz": 0.577}, "Cr2": {"Vzz_1e21_V_per_m2": -1.3, "asymmetry": 0.18, "Vzz_axis": "at right angles to c", "isotope": "53Cr", "quadrupole_coupling_size_MHz": 4.71, "highest_NQR_line_MHz": 2.37}}}, "ground_state": {"method": "r²SCAN", "program": "dft", "energy_above_hull_meV_per_atom": 59, "magnetic_order": "antiferromagnetic"}, "notes_on_the_results": {"notes": ["By Löwdin's projections, Cr1's d orbitals hold 5.09 electrons, and dxy + dx²−y² − (dxz + dyz)/2 − dz² is +0.02, with z along the axis of Vzz; Cr2's d orbitals hold 5.05 electrons, and dxy + dx²−y² − (dxz + dyz)/2 − dz² is −0.02, with z along the axis of Vzz. These counts move charge from anions to cations, so they compare only between sites with like neighbours, and to about 0.03 electron. A positive imbalance makes Vzz more positive, but uneven p orbitals, which aren't counted, often outweigh it.", "At Mo, a coarser mesh of k-points may change the gradient by up to a quarter, or by 0.04 × 10²¹ V/m² where it is small."]}, "run_times": {"this_property": ["r²SCAN single point with electric field gradients, 2 runs (18 atoms, spin-polarised): 26 s (352 k-points) and 40 s (750 k-points) on 16 vCPUs (AMD EPYC).", "r²SCAN single point (18 atoms, 352 k-points, spin-polarised): 42 s on 16 vCPUs (AMD EPYC).", "Together these used 29 vCPU-minutes."]}}